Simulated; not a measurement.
{"material": "amorphous Mo₇₂Ti₁₆Si₁₂", "nominal_atomic_percent": {"Mo": 72.0, "Si": 12.0, "Ti": 16.0}, "how_its_cells_were_made": "The learned potential PET-MAD-S 1.6 cooled 6 melts of about 100 atoms (starting temperature 2500 K) at 27 to 84 K/ps, with its pressure corrected to DFT's, to 45% of their starting temperature, and then to 300 K in a few ps. VASP, in r²SCAN at one k-point, without spin, then relaxed each glass's atoms and volume at 0 K. So fast a quench leaves more disorder than a real glass has, and the composition may really crystallise or unmix.", "cells": 6, "density": {"method": "The volume that VASP's r²SCAN gave after the learned potential's quench.", "known_error": "Against 31 measured amorphous metals it was 3% high on average, and its root-mean-square error in a change was 9%.", "g_per_cm3": 8.45}, "resistivity": {"method": "Calculated by the Kubo–Greenwood formula, in r²SCAN without spin, by our plane-wave PAW DFT code, at 500 eV on a shifted 3×3×3 mesh. The formula's delta function is broadened to a half-width of 0.1 eV at 1/e of its height. The cells' conductivities are averaged over the axes and then over the cells. The structure is VASP's relaxed one, with no thermal motion, so the temperature enters only by the Fermi function. Spin–orbit coupling, localisation beyond the cell, and a real sample's impurities, voids and surfaces are left out.", "known_error": "It narrowly missed our bar on 93 measured amorphous metals with under 40% of Mn, Fe and Co. It was about 10% low on average, and the root-mean-square error of the logarithm was 26% (32% among films), against 53% for one constant. By a split made afterwards, the 71 that are based on transition metals give 21% against 28%, with 83% of clearly different pairs in the right order, where our bar is 85%. All ten that measure over 300 µΩ cm came out at 0.4 to 0.7 of that. Only one of the 93 held nitrogen, and none was a boride or phosphide of an early transition metal.", "numerical_tests": "In tests on other cells, a 4×4×4 mesh moved seven resistivities by −2 to +7%. In PBEsol, 200 atoms moved three glasses' by about 1%, and raised a better conductor's by 19%. Our own sum on VASP's matrix elements agreed within 3% in three cells, in r²SCAN and PBEsol.", "cautions": ["Some of these results are doubtful; see the notes after them."], "at_300_k_microohm_cm": 132.0, "its_standard_error_over_the_cells": 1.0, "by_cell_microohm_cm": {"1": 135.0, "2": 134.0, "3": 131.0, "4": 130.0, "5": 132.0, "6": 127.0}, "at_other_broadenings_microohm_cm": {"0.05 eV": 135.0, "0.2 eV": 128.0, "0.4 eV": 123.0}, "notes_on_the_results": {"cautions": ["In cells 1, 5 and 6, the program found no broadening at which the conductivity is level at 300 K.", "Among the checked alloys that were calculated at 100 to 200 µΩ cm, one constant did as well as this method (22%), so a small difference from another such alloy may not be real."]}}, "thermal_conductivity": {"method": "The electrons' part is from the same Kubo–Greenwood sums, in r²SCAN without spin, by our plane-wave PAW DFT code. The vibrations' part is by the harmonic theory of Allen and Feldman, in r²SCAN without spin, by our plane-wave PAW DFT code. That relaxed the atoms of cells 1 and 2 again, and found the force constants by perturbation theory, at 500 eV and Γ with the levels smeared by 0.2 eV. They were interpolated to 4×4×4 wavevectors, and the theory's delta function was given a standard deviation of 0.6 meV. The structure is frozen at every temperature. Anharmonicity and the long free paths of sound waves are left out.", "known_error": "It failed our check on 17 totals from laboratories, with a root-mean-square error of the logarithm of 44%, against 42% for a guess from one resistivity for all. Without one paper's three Fe–Sn films, whose values are indirect, those are 27 and 39%. By a split made afterwards, the seven non-magnetic ones, all bulk glasses of Zr or Pd, give 9 and 15%, but are too few to judge by. The electrons' part has the resistivity's error. In five non-magnetic glasses the vibrations' part was 0.4 to 0.8 of what the measured total leaves after the Wiedemann–Franz law. Only room temperature was compared.", "total_at_300_k_w_per_m_k": 6.29, "electrons_part_at_300_k_w_per_m_k": 5.57, "their_lorenz_number_v2_per_k2": 2.44e-08, "vibrations_part_at_300_k_w_per_m_k": 0.72, "total_by_temperature_w_per_m_k": {"100 K": 2.4, "150 K": 3.42, "200 K": 4.39, "250 K": 5.34, "300 K": 6.29, "400 K": 8.2, "500 K": 10.1, "600 K": 12.1}}, "thermopower": {"method": "The same Kubo–Greenwood sums, in r²SCAN without spin, by our plane-wave PAW DFT code.", "known_error": "It isn't converged in the mesh or the broadening, and halving or doubling that flipped its sign in about a third of 270 alloys. In three papers' nine glasses, eight of them based on Ca or Ga, its sign was right, and its root-mean-square error was 4 µV/K, against 6 for guessing zero. It didn't follow their changes with composition.", "at_300_k_microvolt_per_k": 0.4, "its_standard_error_over_the_cells": 1.0, "at_other_broadenings_microvolt_per_k": {"0.05 eV": 2.4, "0.2 eV": 0.6}}, "density_of_states": {"method": "Our sums over the same levels, in r²SCAN without spin, by our plane-wave PAW DFT code, each broadened by exp(−x²/s²) with s = 0.15 eV, and counting both spins.", "known_error": "It wasn't checked against measurements. A measured Sommerfeld coefficient is larger than the bare one, by the electrons' coupling to vibrations and spins.", "at_the_fermi_level_per_ev_and_atom": 0.78, "bare_sommerfeld_coefficient_mj_per_k2_and_mole_of_atoms": 1.8, "by_depth_below_the_fermi_level_per_ev_and_atom": {"0.5 eV": 0.87, "1 eV": 0.99, "1.5 eV": 1.08, "2 eV": 1.15, "2.5 eV": 1.19, "3 eV": 1.09, "3.5 eV": 0.96, "4 eV": 0.93, "4.5 eV": 0.73, "5 eV": 0.49, "5.5 eV": 0.37, "6 eV": 0.15, "6.5 eV": 0.0, "7 eV": 0.0, "7.5 eV": 0.0, "8 eV": 0.01}}, "thermodynamics": {"method": "Our harmonic sums over the modes of cells 1 and 2, in r²SCAN without spin, by our plane-wave PAW DFT code, at constant volume and with no part for electrons or spins.", "known_error": "They weren't checked against measurements. They leave out anharmonicity, expansion, the glass transition and the configurational entropy.", "heat_capacity_j_per_g_k": {"100 K": 0.178, "150 K": 0.234, "200 K": 0.262, "250 K": 0.278, "300 K": 0.287, "400 K": 0.297, "500 K": 0.302, "600 K": 0.305}, "vibrational_entropy_at_300_k_j_per_k_and_mole_of_atoms": 30.9, "zero_point_energy_mev_per_atom": 35.5}, "notes_on_the_results": {"remarks": ["2 of the 6 melts showed Bragg peaks at first, and ended amorphous only when cooled again, faster."]}, "run_times": ["r²SCAN ground state and Kubo–Greenwood sums in our DFT code, 6 runs (100 atoms): 244 to 317 s each on 16 vCPUs (AMD EPYC).", "r²SCAN relaxation, perturbation theory and Allen–Feldman sums in our DFT code, 2 runs (100 atoms): 703 to 823 s each on 16 vCPUs (AMD EPYC)."]}